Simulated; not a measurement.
{"formula": "NbOIBr", "space_group": "C2", "property": "relaxed structure and formation energy", "method": {"name": "r²SCAN+rVV10", "program": "dft", "known_error": "On layered crystals in our tests, it missed measured formation enthalpies by 0.08 eV per atom and volumes by 1.9% on average. Its competing phases and elements may have used any of our builds. Put on one zero, their energies agreed within 0.13 meV per atom in nine of ten, but about one magnetic run in fifty ended in another state."}, "notes": ["A learned potential took the relaxation's first steps, and DFT finished it. No distortion of lower symmetry was looked for, except any that an order of spins or orbitals brings, so the crystal may be unstable against one.", "The values with spin–orbit coupling rest on a further run, with no atom moved. All the others leave it out.", "The hull is built from a list of measured and predicted phases of these elements, in the same method. Most of those were relaxed by a learned potential and then loosely by DFT, which in a few left the potential's cell as it was.", "In our tests the cohesive energies of 22 transition metals missed by 0.4 eV per atom on average, and a compound carries its elements' errors in proportion.", "The formation energy is relative to bcc Nb, O₂ molecules, solid I₂ and solid Br₂.", "Our list of phases has no other structure of this formula, so none was compared."], "caution": "Some of these results are doubtful; see the notes after them.", "values": {"formation_energy_eV_per_atom": -1.626, "energy_above_hull_meV_per_atom": 0, "cohesive_energy_eV_per_atom": 4.76, "band_gap_eV": 0.97, "gap_is_direct": false, "least_direct_gap_eV": 1.18, "density_g_per_cm3": 5.27, "volume_Å3_per_atom": 24.85, "magnetic_order": "none", "formation_energy_with_spin_orbit_eV_per_atom": -1.62, "band_gap_with_spin_orbit_eV": 0.92, "least_direct_gap_with_spin_orbit_eV": 1.12, "dimensions_of_bonding": 2, "is_polar": true, "nearest_neighbours_Å": {"Nb–O": 1.83, "Nb–Br": 2.59, "Nb–I": 2.88}, "neighbours": {"Nb": "2 O at 1.83 and 2.06 Å (178° apart), 2 Br at 2.59 Å, 2 I at 2.88 and 2.89 Å and 1 Nb at 3.01 Å [NbO₂Br₂I₂ octahedron, uneven bonds, angles 83 to 109°]", "O": "2 Nb at 1.83 and 2.06 Å (178° apart)", "I": "2 Nb at 2.88 and 2.89 Å (97° apart)", "Br": "2 Nb at 2.59 Å (71° apart)"}, "lowest_mixture_of_other_formulas": [{"formula": "NbOBr2", "space_group": "C2", "share_of_atoms": 0.5, "formation_energy_eV_per_atom": -1.778, "structure_is_from": "the Materials Project"}, {"formula": "NbOI2", "space_group": "C2", "share_of_atoms": 0.5, "formation_energy_eV_per_atom": -1.466, "structure_is_from": "the Materials Project"}], "energy_above_that_mixture_meV_per_atom": -4}, "structure": {"cell": {"a": 14.437, "b": 3.884, "c": 7.332, "beta": 104.71}, "sites": [["Nb", "4c", 0.0002, 0, 0.2054], ["O", "4c", 0.0003, 0.4706, 0.2113], ["I", "4c", 0.1366, 0.9619, 0.5687], ["Br", "4c", 0.1506, 0.9659, 0.0747]], "relaxed_in": "r²SCAN+rVV10", "before_relaxation": {"source": "a calculated one, made by putting other elements into a structure from the Materials Project or the Crystallography Open Database and relaxing it with the learned potential PET-OMat", "space_group": "C2", "cell": {"a": 15.882, "b": 3.972, "c": 7.377, "beta": 104.85}, "sites": [["Nb", "4c", 0.0001, 0, 0.2061], ["O", "4c", 0.0003, 0.4616, 0.216], ["I", "4c", 0.1254, 0.9507, 0.5693], ["Br", "4c", 0.1375, 0.9573, 0.0755]]}}, "notes_on_the_results": {"notes": ["Through its 2 O, 2 I and 2 Br, Nb shares edges with 2 Nb, and corners with 2 Nb (Nb–O–Nb 178°).", "The strongest bonds, judged by their lengths, form layers, and the shortest contact between those is Br–Br at 3.85 Å.", "No lower state came from starting with parallel or opposed spins.", "The band gap is indirect, from the zone-boundary point k = (1, 0, 0) to the zone-boundary point k = (1, 0, −0.5). The least direct gap lies at the zone-boundary point k = (1, 0, 0). Here k is in the reciprocal axes of the conventional cell.", "At its size, the gap in r²SCAN+rVV10 is typically 20 to 40% too narrow, by our tests, and can be under half the real one."]}, "run_times": {"relaxation_and_ground_state": ["r²SCAN+rVV10 single point, 4 runs (8 atoms): from 9 s (36 k-points, light settings) to 27 s (60 k-points, spin-polarised) on 4 vCPUs (Intel Xeon), summing to 65 s.", "r²SCAN+rVV10 relaxation, 3 runs (8 atoms): from 11 s (60 k-points, 2 steps) to 29 s (200 k-points, 6 steps) on 16 vCPUs (Intel Xeon), summing to 57 s.", "r²SCAN+rVV10 single point with band energies (8 atoms, 60 k-points, bands at 87 k-points): 6 s on 16 vCPUs (AMD EPYC).", "r²SCAN+rVV10 single point with band energies (8 atoms, 60 k-points, bands at 26 k-points): 22 s on 4 vCPUs (Intel Xeon).", "r²SCAN+rVV10+SOC single point with band energies (8 atoms, 36 k-points, bands at 11 k-points): 14 s on 16 vCPUs (Intel Xeon).", "Together these used 26 vCPU-minutes."]}}